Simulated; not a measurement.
{"formula": "C10H15CaNO9P2", "space_group": "P-1", "property": "electric field gradients and quadrupole couplings", "method": {"name": "r²SCAN+rVV10", "program": "dft", "known_error": "In our tests on 74 crystals, 83 quadrupole couplings of various elements lay typically 10% from the measured ones, and within 25% four times in five, though small ones can be far off."}, "notes": ["The gradients are for atoms at rest. Vzz is the tensor's principal value of largest size. A coupling is the size of eQVzz/h, for the isotope's tabulated quadrupole moment Q (Stone, IAEA, INDC(NDS)-0833, 2021). A site's number counts its element's sites in the structure's order.", "Our tests had no ²H, and no ¹⁴N in a molecule. Where water or a CH₃, NH₃ or NH₄ group turns, a measured coupling is an average, and can be far smaller.", "The remaining notes are on the crystal's structure and ground state.", "The gap in r²SCAN+rVV10 is typically 20 to 30% too narrow, by our tests."], "caution": "Some of these results are doubtful; see the notes after them.", "structure": {"cell": {"a": 6.956, "b": 7.912, "c": 13.991, "alpha": 99.38, "beta": 94.17, "gamma": 101.75}, "sites": [["Ca", "2i", 0.0899, 0.248, 0.3842], ["C", "2i", 0.0251, 0.7415, 0.953], ["C", "2i", 0.0265, 0.2061, 0.9539], ["C", "2i", 0.098, 0.7926, 0.1277], ["C", "2i", 0.1132, 0.2718, 0.135], ["C", "2i", 0.2054, 0.6934, 0.9423], ["C", "2i", 0.273, 0.7343, 0.1173], ["C", "2i", 0.3279, 0.6888, 0.0242], ["C", "2i", 0.3962, 0.7092, 0.2041], ["C", "2i", 0.4223, 0.1634, 0.6312], ["C", "2i", 0.43, 0.9726, 0.7586], ["P", "2i", 0.1742, 0.2043, 0.6426], ["P", "2i", 0.427, 0.7691, 0.6722], ["O", "2i", 0.038, 0.0468, 0.6657], ["O", "2i", 0.0586, 0.2764, 0.217], ["O", "2i", 0.1211, 0.2638, 0.5495], ["O", "2i", 0.1839, 0.5604, 0.4194], ["O", "2i", 0.1918, 0.3567, 0.7326], ["O", "2i", 0.2326, 0.7165, 0.6078], ["O", "2i", 0.2976, 0.2838, 0.1177], ["O", "2i", 0.3931, 0.1807, 0.3802], ["O", "2i", 0.4492, 0.6343, 0.7378], ["N", "2i", 0.4646, 0.8731, 0.2809], ["H", "2i", 0.0552, 0.8327, 0.1993], ["H", "2i", 0.0655, 0.6083, 0.4131], ["H", "2i", 0.1654, 0.1662, 0.946], ["H", "2i", 0.2456, 0.6552, 0.8698], ["H", "2i", 0.2875, 0.4713, 0.7292], ["H", "2i", 0.2301, 0.6081, 0.4888], ["H", "2i", 0.2827, 0.9904, 0.7726], ["H", "2i", 0.3134, 0.6122, 0.2418], ["H", "2i", 0.3427, 0.912, 0.3073], ["H", "2i", 0.4086, 0.0498, 0.5732], ["H", "2i", 0.3945, 0.3129, 0.1818], ["H", "2i", 0.4659, 0.6472, 0.0155], ["H", "2i", 0.4715, 0.3332, 0.8172], ["H", "2i", 0.4845, 0.724, 0.3908], ["H", "2i", 0.5152, 0.9708, 0.8269]], "relaxed_in": "r²SCAN+rVV10", "starting_structure": "a measured one from the Crystallography Open Database"}, "values": {"sites": {"Ca": {"Vzz_1e21_V_per_m2": 1.42, "asymmetry": 0.86, "isotope": "43Ca", "quadrupole_coupling_size_MHz": 1.4, "highest_NQR_line_MHz": 0.276}, "C1": {"Vzz_1e21_V_per_m2": 2.25, "asymmetry": 0.68}, "C2": {"Vzz_1e21_V_per_m2": 3.24, "asymmetry": 0.14}, "C3": {"Vzz_1e21_V_per_m2": 3.26, "asymmetry": 0.18}, "C4": {"Vzz_1e21_V_per_m2": 3.79, "asymmetry": 0.74}, "C5": {"Vzz_1e21_V_per_m2": 3.5, "asymmetry": 0.12}, "C6": {"Vzz_1e21_V_per_m2": 2.59, "asymmetry": 0.63}, "C7": {"Vzz_1e21_V_per_m2": 2.93, "asymmetry": 0.15}, "C8": {"Vzz_1e21_V_per_m2": 4.03, "asymmetry": 0.26}, "C9": {"Vzz_1e21_V_per_m2": 4.39, "asymmetry": 0.05}, "C10": {"Vzz_1e21_V_per_m2": 4.22, "asymmetry": 0.09}, "P1": {"Vzz_1e21_V_per_m2": 3.3, "asymmetry": 0.98}, "P2": {"Vzz_1e21_V_per_m2": -2.19, "asymmetry": 0.99}, "O1": {"Vzz_1e21_V_per_m2": 7.55, "asymmetry": 0.11, "isotope": "17O", "quadrupole_coupling_size_MHz": 4.67, "highest_NQR_line_MHz": 1.4}, "O2": {"Vzz_1e21_V_per_m2": -14.2, "asymmetry": 0.31, "isotope": "17O", "quadrupole_coupling_size_MHz": 8.77, "highest_NQR_line_MHz": 2.58}, "O3": {"Vzz_1e21_V_per_m2": 7.19, "asymmetry": 0.31, "isotope": "17O", "quadrupole_coupling_size_MHz": 4.45, "highest_NQR_line_MHz": 1.31}, "O4": {"Vzz_1e21_V_per_m2": -12.8, "asymmetry": 0.8, "isotope": "17O", "quadrupole_coupling_size_MHz": 7.93, "highest_NQR_line_MHz": 2.17}, "O5": {"Vzz_1e21_V_per_m2": 10.5, "asymmetry": 0.68, "isotope": "17O", "quadrupole_coupling_size_MHz": 6.53, "highest_NQR_line_MHz": 1.82}, "O6": {"Vzz_1e21_V_per_m2": 7.6, "asymmetry": 0.28, "isotope": "17O", "quadrupole_coupling_size_MHz": 4.7, "highest_NQR_line_MHz": 1.39}, "O7": {"Vzz_1e21_V_per_m2": 12.0, "asymmetry": 0.19, "isotope": "17O", "quadrupole_coupling_size_MHz": 7.41, "highest_NQR_line_MHz": 2.21}, "O8": {"Vzz_1e21_V_per_m2": 6.91, "asymmetry": 0.22, "isotope": "17O", "quadrupole_coupling_size_MHz": 4.27, "highest_NQR_line_MHz": 1.27}, "O9": {"Vzz_1e21_V_per_m2": 7.62, "asymmetry": 0.51, "isotope": "17O", "quadrupole_coupling_size_MHz": 4.72, "highest_NQR_line_MHz": 1.35}, "N": {"Vzz_1e21_V_per_m2": -1.75, "asymmetry": 0.05, "Vzz_axis": "towards a neighbouring H", "isotope": "14N", "quadrupole_coupling_size_MHz": 0.865, "highest_NQR_line_MHz": 0.659}, "H1": {"Vzz_1e21_V_per_m2": 2.7, "asymmetry": 0.09, "isotope": "2H", "quadrupole_coupling_size_MHz": 0.187, "highest_NQR_line_MHz": 0.144}, "H2": {"Vzz_1e21_V_per_m2": 3.62, "asymmetry": 0.11, "isotope": "2H", "quadrupole_coupling_size_MHz": 0.25, "highest_NQR_line_MHz": 0.194}, "H3": {"Vzz_1e21_V_per_m2": 2.89, "asymmetry": 0.05, "isotope": "2H", "quadrupole_coupling_size_MHz": 0.199, "highest_NQR_line_MHz": 0.152}, "H4": {"Vzz_1e21_V_per_m2": 2.8, "asymmetry": 0.05, "isotope": "2H", "quadrupole_coupling_size_MHz": 0.194, "highest_NQR_line_MHz": 0.148}, "H5": {"Vzz_1e21_V_per_m2": 2.16, "asymmetry": 0.1, "isotope": "2H", "quadrupole_coupling_size_MHz": 0.149, "highest_NQR_line_MHz": 0.116}, "H6": {"Vzz_1e21_V_per_m2": 3.23, "asymmetry": 0.13, "isotope": "2H", "quadrupole_coupling_size_MHz": 0.223, "highest_NQR_line_MHz": 0.175}, "H7": {"Vzz_1e21_V_per_m2": 2.67, "asymmetry": 0.09, "isotope": "2H", "quadrupole_coupling_size_MHz": 0.185, "highest_NQR_line_MHz": 0.143}, "H8": {"Vzz_1e21_V_per_m2": 2.58, "asymmetry": 0.08, "isotope": "2H", "quadrupole_coupling_size_MHz": 0.179, "highest_NQR_line_MHz": 0.138}, "H9": {"Vzz_1e21_V_per_m2": 2.84, "asymmetry": 0.03, "isotope": "2H", "quadrupole_coupling_size_MHz": 0.196, "highest_NQR_line_MHz": 0.149}, "H10": {"Vzz_1e21_V_per_m2": 2.68, "asymmetry": 0.09, "isotope": "2H", "quadrupole_coupling_size_MHz": 0.185, "highest_NQR_line_MHz": 0.143}, "H11": {"Vzz_1e21_V_per_m2": 1.52, "asymmetry": 0.11, "isotope": "2H", "quadrupole_coupling_size_MHz": 0.105, "highest_NQR_line_MHz": 0.082}, "H12": {"Vzz_1e21_V_per_m2": 2.84, "asymmetry": 0.07, "isotope": "2H", "quadrupole_coupling_size_MHz": 0.196, "highest_NQR_line_MHz": 0.151}, "H13": {"Vzz_1e21_V_per_m2": 2.65, "asymmetry": 0.07, "isotope": "2H", "quadrupole_coupling_size_MHz": 0.183, "highest_NQR_line_MHz": 0.14}, "H14": {"Vzz_1e21_V_per_m2": 2.58, "asymmetry": 0.09, "isotope": "2H", "quadrupole_coupling_size_MHz": 0.178, "highest_NQR_line_MHz": 0.138}, "H15": {"Vzz_1e21_V_per_m2": 2.68, "asymmetry": 0.09, "isotope": "2H", "quadrupole_coupling_size_MHz": 0.185, "highest_NQR_line_MHz": 0.143}}}, "ground_state": {"method": "r²SCAN+rVV10", "program": "dft", "energy_above_hull_meV_per_atom": 156, "magnetic_order": "none"}, "notes_on_the_results": {"notes": ["By Löwdin's projections, N's p orbital along the axis of Vzz holds 1.35 electrons, and the two across it 1.22 each on average. These counts move charge from anions to cations, so they compare only between sites with like neighbours, and to about 0.03 electron. In our tests an imbalance of under 0.2 electron followed the gradient poorly.", "Where the asymmetry is near 1, Vzz's sign and axis say little."]}, "run_times": {"this_property": ["r²SCAN+rVV10 single point with electric field gradients (76 atoms, 64 k-points): 44 s on 16 vCPUs (AMD EPYC).", "r²SCAN+rVV10 single point (76 atoms, 64 k-points): 72 s on 16 vCPUs (AMD EPYC).", "Together these used 31 vCPU-minutes."]}}